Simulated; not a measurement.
{"formula": "YNiBC", "space_group": "P4/nmm", "property": "Seebeck coefficient against doping and temperature", "of": {"carriers": "holes"}, "method": {"name": "Boltzmann equation at a constant relaxation time, on r²SCAN's bands with spin–orbit coupling", "program": "The DFT code and BoltzTraP2 26.3.1", "known_error": "In our tests on six undoped semimetals at 300 K, it had the wrong sign in four, and missed the measured coefficients by 9 to 177 μV/K. In later tests with the DFT code on ScAs and WSi₂, whose bands overlap by over 1 eV, it had the right signs, and missed their small coefficients by up to 7 μV/K. Our only test on a doped crystal whose bands overlap by over 0.1 eV in r²SCAN was Cu₃SbSe₄, which is really a semiconductor, and there it missed measured coefficients by up to 340 μV/K."}, "notes": ["Each mass is that of one parabolic band with as many holes and the same conductivity or Seebeck coefficient. Those are of the holes alone, and count the undoped crystal's own among them. The Seebeck mass is null where no such band was found.", "The values without an axis are for grains of all orientations side by side.", "While one sign of carrier conducts, the coefficient depends on how the relaxation time changes with energy, and not on its length. The second set of values has scattering in proportion to the density of states, which in doped crystals missed measurements by more, nearly always falling short, and sometimes had the wrong sign. Among undoped semimetals it had the measured sign in CoSi, NbP, NbAs, TaAs and ScAs, but on r²SCAN's bands not in Fe₂VAl.", "Doping only moves the Fermi level in the static crystal's bands, which is crude at 10²¹ per cm³. Phonon drag and polarons are left out, and whether the crystal can be so doped or so heated isn't calculated."], "caution": "Some of these results are doubtful; see the notes after them.", "structure": {"origin_choice": 2, "cell": {"a": 3.574, "c": 7.541}, "sites": [["Y", "2c", 0.25, 0.25, 0.3343], ["Ni", "2a", 0.75, 0.25, 0], ["B", "2c", 0.25, 0.25, 0.8562], ["C", "2c", 0.25, 0.25, 0.6582]], "relaxed_in": "r²SCAN", "starting_structure": "a calculated one from the Materials Project"}, "values": {"net_doping_per_cm3": [1e+18, 1e+19, 1e+20, 1e+21], "seebeck_coefficient_microvolt_per_K": {"300 K": [-5, -5, -5, -5], "600 K": [-9, -9, -9, -9], "900 K": [-13, -13, -13, -12]}, "seebeck_coefficient_with_scattering_by_density_of_states_microvolt_per_K": {"300 K": [10, 10, 10, 7], "600 K": [20, 19, 19, 12], "900 K": [21, 21, 20, 13]}, "seebeck_coefficient_by_axis_microvolt_per_K": {"a": {"300 K": [-4, -4, -4, -3], "600 K": [-7, -7, -7, -6], "900 K": [-11, -11, -10, -8]}, "c": {"300 K": [-7, -7, -8, -8], "600 K": [-12, -12, -13, -16], "900 K": [-18, -18, -18, -22]}}, "conductivity_over_relaxation_time_1e18_per_ohm_m_s": {"300 K": [230, 230, 230, 220], "600 K": [230, 230, 230, 220], "900 K": [230, 230, 230, 220]}, "conductivity_over_relaxation_time_by_axis_1e18_per_ohm_m_s": {"a": {"300 K": [250, 250, 240, 240], "600 K": [240, 240, 240, 240], "900 K": [250, 250, 240, 240]}, "c": {"300 K": [210, 210, 210, 190], "600 K": [210, 200, 200, 190], "900 K": [200, 200, 200, 190]}}, "undoped_seebeck_coefficient_microvolt_per_K": {"300 K": -5, "600 K": -9, "900 K": -13}, "undoped_seebeck_coefficient_with_scattering_by_density_of_states_microvolt_per_K": {"300 K": 10, "600 K": 20, "900 K": 21}, "undoped_seebeck_coefficient_by_axis_microvolt_per_K": {"a": {"300 K": -4, "600 K": -7, "900 K": -11}, "c": {"300 K": -7, "600 K": -12, "900 K": -18}}, "undoped_conductivity_over_relaxation_time_1e18_per_ohm_m_s": {"300 K": 230, "600 K": 230, "900 K": 230}, "undoped_conductivity_over_relaxation_time_by_axis_1e18_per_ohm_m_s": {"a": {"300 K": 250, "600 K": 240, "900 K": 250}, "c": {"300 K": 210, "600 K": 210, "900 K": 200}}, "undoped_carriers_of_each_sign_per_cm3": {"300 K": 2.2e+21, "600 K": 2.3e+21, "900 K": 2.4e+21}, "fermi_level_below_the_valence_band_top_eV": {"300 K": [0.61, 0.61, 0.61, 0.69], "600 K": [0.61, 0.61, 0.62, 0.69], "900 K": [0.62, 0.62, 0.63, 0.7]}, "conductivity_mass_in_electron_masses": {"300 K": [0.43, 0.43, 0.44, 0.52], "600 K": [0.45, 0.45, 0.45, 0.53], "900 K": [0.47, 0.47, 0.47, 0.54]}, "seebeck_mass_in_electron_masses": {"300 K": [null, null, null, null], "600 K": [null, null, null, null], "900 K": [0.21, 0.21, 0.2, 0.15]}, "overlap_of_these_bands_eV": 1.27}, "ground_state": {"method": "r²SCAN", "program": "dft", "energy_above_hull_meV_per_atom": 0, "magnetic_order": "none"}, "notes_on_the_results": {"notes": ["The undoped crystal's own electrons and holes change the coefficient by 10 μV/K or more up to 10²¹ per cm³ at 300 K, up to 10²¹ at 600 K and up to 10²¹ at 900 K, and the second set's often at heavier doping and lower temperature too. Those values, of which some even have their sign reversed, hang on the overlap, and on giving electrons and holes the same relaxation time. r²SCAN can close a real gap. HSE06 gives these bands no gap.", "The bands have an overlap of 1.27 eV, against an overlap of 1.24 eV without spin–orbit coupling. A narrow gap or an overlap can change much with the method, and these results with it.", "Within 0.3 eV of their top, the valence bands have maxima at a point near k = (0.07, 0.07, 0.19) (8 valleys) and at Γ (one valley, 0.10 eV lower). Here k is in the reciprocal axes of the conventional cell. Valleys with a barrier of under 15 meV between them count as one.", "BoltzTraP2 interpolated the bands from 757 k-points that symmetry leaves distinct, and misses further points in and around the overlap by about 3 meV.", "If the real crystal has a gap, even HSE06 may leave it too narrow or closed, since the structure was relaxed without one, which can move the bonds that set it.", "The undoped values hang on the overlap, and the coefficient above all on the assumption that electrons and holes have the same relaxation time. At 300, 600 and 900 K the two sets disagree even in its sign, so the bands alone don't settle it.", "No doping that was calculated gives the coefficient the carriers' own sign, so they have no power factor."]}, "run_times": {"this_property": ["r²SCAN+SOC single point with band energies, 4 runs (8 atoms, 512 k-points): from 13 s (bands at 50 k-points) to 20 s (bands at 265 k-points) on 16 vCPUs (AMD EPYC), summing to 71 s.", "BoltzTraP2, band interpolation and Boltzmann transport (8 atoms, 12 bands, 757 irreducible k-points): 32 s on 4 vCPUs (AMD EPYC).", "BoltzTraP2, band interpolation and search for valleys (8 atoms, 12 bands, 757 irreducible k-points): 25 s on 4 vCPUs (AMD EPYC).", "Together these used 23 vCPU-minutes."]}}